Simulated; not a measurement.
{"formula": "RbCeHgSe3", "space_group": "Cmcm", "property": "effective masses", "method": {"name": "r²SCAN+rVV10 without spin–orbit coupling or phonons, as the bare bands' conductivity masses, averaged over each edge's carriers at 300 K", "program": "The DFT code and BoltzTraP2 26.3.1", "known_error": "We have no test on magnets or on bands as narrow as its holes', whose masses depend strongly on the functional, and whose real carriers often hop as small polarons."}, "notes": ["A carrier's mass is the harmonic mean over directions.", "The distance to the next band is the least at one k-point, among the states within 0.1 eV of the edge.", "Spin–orbit coupling on its heavy atoms can change the masses markedly.", "The moments are held in their order, which a real crystal may have lost at 300 K. Another order, even of nearly the same energy, can halve or double a heavy mass.", "Values are capped at 50 mₑ. A heavier mass is only rough, and the interpolation's noise can make it far too light.", "Coordinates of k are in the reciprocal axes of the conventional cell.", "The remaining notes are on the crystal's structure and ground state.", "r²SCAN leaves the 4f electron of trivalent Ce at the Fermi level, which can make an insulator a metal. A partly filled 4f shell has several states in r²SCAN, and a calculation can end in one that is up to 0.1 eV per atom above the lowest.", "Beside the open 4f shell of trivalent Ce, Eu or Yb, the gap in r²SCAN+rVV10 usually opens at the 4f levels, and was 4 to 8 times too narrow in our tests on five oxides.", "r²SCAN+rVV10 can choose the wrong magnetic order, or give one to a crystal that really has none."], "caution": "Some of these results are doubtful; see the notes after them.", "values": {"electron_mass_mₑ": 0.29, "electron_masses_by_direction_mₑ": {"along a": 0.23, "along c": 0.27, "along b": 0.42}, "electron_density_of_states_mass_mₑ": 0.28, "effective_density_of_conduction_states_at_300_K_per_cm3": 3.8e+18, "conduction_bottom_at": "Γ", "distance_to_the_next_conduction_band_of_its_spin_eV": 0.58, "hole_mass_mₑ": "over 50", "hole_masses_by_direction_mₑ": {"along a": 38, "along c": "over 50", "along b": "over 50"}, "hole_density_of_states_mass_mₑ": 23, "effective_density_of_valence_states_at_300_K_per_cm3": 2.7e+21, "valence_top_at": "zone-boundary point k = (0.5, 0.5, 0.5)", "distance_to_the_next_valence_band_of_its_spin_eV": 1.28}, "structure": {"cell": {"a": 4.37, "b": 14.964, "c": 11.31}, "sites": [["Rb", "4c", 0, 0.2542, 0.25], ["Ce", "4a", 0, 0, 0], ["Hg", "4c", 0, 0.5437, 0.25], ["Se", "4c", 0, 0.9314, 0.25], ["Se", "8f", 0, 0.3681, 0.5513]], "relaxed_in": "r²SCAN+rVV10", "starting_structure": "a calculated one, made by putting other elements into a structure from the Materials Project or the Crystallography Open Database and relaxing it with the learned potential PET-OMat"}, "ground_state": {"method": "r²SCAN+rVV10", "program": "dft", "energy_above_hull_meV_per_atom": 0, "magnetic_order": "antiferromagnetic", "kind_of_order_is_decided_in_this_method": false}, "notes_on_the_results": {"notes": ["Holes, whose edge lies at the zone-boundary point k = (0.5, 0.5, 0.5): 38.4 mₑ along a, 4600 along c and 5500 along b, with a harmonic mean of 110. Their density-of-states mass, with all bands and valleys, is 22.6 mₑ. At the edge's own wavevector, the next band of its spin lies 1.71 eV lower. Among the states within 0.1 eV of the edge, that vertical distance falls to about 1.28 eV.", "HSE06 puts the valence top at Γ, so the holes' masses may differ from these.", "The gap of these bands, 0.46 eV, is well under HSE06's, 2.29, so a light band's mass is probably too light.", "The conduction band may be cerium's 4f, which r²SCAN misplaces.", "The remaining notes are on the crystal's structure and ground state.", "The magnetic order is undecided, since the lowest states are too close to rank with confidence."]}, "run_times": {"this_property": ["r²SCAN+rVV10 single point with band energies, 7 runs (12 atoms, 120 k-points, spin-polarised): from 48 s (bands at 15 k-points) to 3.1 min (bands at 320 k-points) on 16 vCPUs, summing to 11 min.", "BoltzTraP2, band interpolation and Boltzmann transport (12 atoms, 4 bands, 184 irreducible k-points): 13 s on 4 vCPUs (AMD EPYC).", "Together these used 3.1 vCPU-hours."]}}